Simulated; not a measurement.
{"formula": "LiTaFeGe", "space_group": "F-43m", "property": "relaxed structure and formation energy", "method": {"name": "r²SCAN", "program": "dft", "known_error": "On alloys and other crystals with few anions or none in our tests, it missed measured formation enthalpies by 0.05 eV per atom and volumes by 1.5% on average. Its competing phases and elements may have used any of our builds. Put on one zero, their energies agreed within 0.13 meV per atom in nine of ten, but about one magnetic run in fifty ended in another state."}, "notes": ["A learned potential took the relaxation's first steps, and DFT finished it. No distortion of lower symmetry was looked for, except any that an order of spins or orbitals brings, so the crystal may be unstable against one.", "The values with spin–orbit coupling rest on a further run, with no atom moved. All the others leave it out.", "The hull is built from a list of measured and predicted phases of these elements, in the same method. Most of those were relaxed by a learned potential and then loosely by DFT, which in a few left the potential's cell as it was.", "In our tests the cohesive energies of 22 transition metals missed by 0.4 eV per atom on average, and a compound carries its elements' errors in proportion.", "Our list of phases has no other structure of this formula, so none was compared.", "r²SCAN puts the magnetic metals Cr, Fe and Co too low in energy beside many of their compounds, so one that has been made can seem unstable, most of all where that element is among its competing phases. In our tests, the formation energies of CoSb, Co₂P, Zr₂Co, HfCo₂, FeGe, FeSi and Cr₃Si lay about 0.1 to 0.2 eV per atom above measured ones, but those of Pt's alloys with Cr or Fe (CrPt₃, FePt, FePt₃ and Fe₃Pt) lay about as far below.", "In an intermetallic compound, boride, carbide or silicide of a transition metal, the gap in r²SCAN can be too wide as well as too narrow."], "values": {"formation_energy_eV_per_atom": -0.179, "energy_above_hull_meV_per_atom": 138, "cohesive_energy_eV_per_atom": 4.7, "band_gap_eV": 1.21, "gap_is_direct": false, "least_direct_gap_eV": 1.87, "density_g_per_cm3": 10.47, "volume_Å3_per_atom": 12.55, "magnetic_order": "none", "formation_energy_with_spin_orbit_eV_per_atom": -0.177, "band_gap_with_spin_orbit_eV": 1.17, "least_direct_gap_with_spin_orbit_eV": 1.79, "dimensions_of_bonding": 3, "is_polar": false, "nearest_neighbours_Å": {"Li–Ge": 2.54, "Li–Ta": 2.54, "Ta–Fe": 2.54}, "neighbours": {"Li": "4 Ta at 2.54 Å, 4 Ge at 2.54 Å and 6 Fe at 2.93 Å", "Ta": "4 Li at 2.54 Å, 4 Fe at 2.54 Å and 6 Ge at 2.93 Å", "Fe": "4 Ta at 2.54 Å, 4 Ge at 2.54 Å and 6 Li at 2.93 Å", "Ge": "4 Li at 2.54 Å, 4 Fe at 2.54 Å and 6 Ta at 2.93 Å"}, "lowest_mixture_of_other_formulas": [{"formula": "Ta2Fe3Ge", "space_group": "P6_3/mmc", "share_of_atoms": 0.476, "formation_energy_eV_per_atom": -0.239, "structure_is_from": "Alexandria"}, {"formula": "Li9Ge4", "space_group": "C2/m", "share_of_atoms": 0.361, "formation_energy_eV_per_atom": -0.388, "structure_is_by_analogy": true}, {"formula": "Ta5Ge3", "space_group": "I4/mcm", "share_of_atoms": 0.127, "formation_energy_eV_per_atom": -0.418, "structure_is_from": "our own calculations"}, {"formula": "TaFeGe", "space_group": "Pnma", "share_of_atoms": 0.036, "formation_energy_eV_per_atom": -0.275, "structure_is_from": "the Materials Project"}], "energy_above_that_mixture_meV_per_atom": 138}, "structure": {"cell": {"a": 5.856}, "sites": [["Li", "4a", 0, 0, 0], ["Ta", "4c", 0.25, 0.25, 0.25], ["Fe", "4b", 0.5, 0.5, 0.5], ["Ge", "4d", 0.75, 0.75, 0.75]], "relaxed_in": "r²SCAN", "before_relaxation": {"source": "a calculated one from the Open Quantum Materials Database", "space_group": "F-43m", "cell": {"a": 5.902}, "sites": [["Li", "4a", 0, 0, 0], ["Ta", "4c", 0.25, 0.25, 0.25], ["Fe", "4b", 0.5, 0.5, 0.5], ["Ge", "4d", 0.75, 0.75, 0.75]]}}, "notes_on_the_results": {"notes": ["The formation energy is relative to bcc Li, bcc Ta, ferromagnetic bcc Fe and diamond Ge.", "No moments survive from a start with parallel spins.", "The band gap is indirect, from L to X. The least direct gap lies at W."]}, "run_times": {"relaxation_and_ground_state": ["The learned potential PET-OMat, first guess at the structure, which DFT may not use (4 atoms): 6 s on 4 vCPUs (Intel Xeon).", "r²SCAN single point, 3 runs (4 atoms): from 6 s (6×6×6 k-mesh, spin-polarised) to 7 s (5×5×5 k-mesh) on 4 vCPUs (Intel Xeon), summing to 19 s.", "r²SCAN relaxation (4 atoms, 6×6×6 k-mesh, 5 steps): 7 s on 4 vCPUs (Intel Xeon).", "r²SCAN single point with band energies, 2 runs (4 atoms, 6×6×6 k-mesh): 4 s (bands at 12 k-points) and 10 s (bands at 47 k-points) on 4 vCPUs (Intel Xeon).", "r²SCAN+SOC single point with band energies (4 atoms, 5×5×5 k-mesh, bands at 9 k-points): 11 s on 4 vCPUs (Intel Xeon).", "Together these used 3.8 vCPU-minutes."]}}